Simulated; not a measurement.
{"formula": "Rb4Ce3ScS8", "space_group": "R-3m", "property": "magnetic ordering temperature, exchange couplings and magnons", "method": {"name": "r²SCAN linear response, with a classical Monte Carlo", "program": "The DFT code and UppASD 6.0.2", "known_error": "Our tests had too few crystals with such spins to give its error."}, "notes": ["These values belong to the calculated collinear order, which may well not be the real one, and another order would have others.", "The spins are turned slightly, with all the electrons free to relax, and the energy is mapped on E = −Σ J e·e over pairs of unit vectors, so a positive J favours parallel spins.", "The response is on a k-mesh of 32 points, with 332 empty bands and a smearing of 0.05 eV.", "The Curie–Weiss temperature is much rougher than an ordering temperature, and can have the wrong sign where couplings compete.", "With the same couplings, quantum spins S would have mean-field and Curie–Weiss temperatures (S + 1)/S times as large as these classical ones.", "The remaining notes are on the crystal's structure and ground state.", "r²SCAN leaves the 4f electron of trivalent Ce at the Fermi level, which can make an insulator a metal. A partly filled 4f shell has several states in r²SCAN, and a calculation can end in one that is up to 0.1 eV per atom above the lowest.", "Beside the open 4f shell of trivalent Ce, Eu or Yb, the gap in r²SCAN+rVV10 usually opens at the 4f levels, and was 4 to 8 times too narrow in our tests on five oxides.", "r²SCAN+rVV10 can choose the wrong magnetic order, or give one to a crystal that really has none."], "caution": "Some of these results are doubtful; see the notes after them.", "values": {"neel_temperature_K": null}, "structure": {"cell": {"a": 8.285, "c": 22.803}, "sites": [["Rb", "3a", 0, 0, 0], ["Rb", "9e", 0.5, 0, 0], ["Ce", "9d", 0.5, 0, 0.5], ["Sc", "3b", 0, 0, 0.5], ["S", "6c", 0, 0, 0.2341], ["S", "18h", 0.1567, 0.8433, 0.5643]], "relaxed_in": "r²SCAN+rVV10", "starting_structure": "a calculated one from the Alexandria database"}, "ground_state": {"method": "r²SCAN+rVV10", "program": "dft", "energy_above_hull_meV_per_atom": 24, "magnetic_order": "antiferromagnetic", "kind_of_order_is_decided_in_this_method": false}, "notes_on_the_results": {"notes": ["Because of the f moments of Ce, none of the figures below is given as a value.", "In this calculation it is an insulator. Its spins are Ce 1.00 μB, with what they induce around them. Spin–orbit coupling is left out, and the functional describes the f moments of Ce badly, so what follows may be far from the truth.", "The chief couplings in meV, each with the first atom's number of such neighbours and how their spins lie: Ce–Ce +0.04 (4 at 4.14 Å, 67% opposed), +0.07 (4 at 7.17 Å, 33% opposed), −0.01 (6 at 8.28 Å, 67% opposed).", "All of one atom's couplings add up to: Ce +0.07 meV. In such a sum each counts as positive where it favours this order. The model fades them out between 7 and 14 Å, and each sum is of the faded ones, though the chief couplings are given whole. Pairs that the crystal's symmetry relates have different couplings in this order, which no Heisenberg model on a rigid lattice would give. The couplings are therefore averaged, and then add up to: Ce +0.06 meV. In the model, parallel spins lie 0.16 meV per spin below this order, with the structure held.", "Cooled in UppASD, the model ends in another collinear order, 0.16 meV per spin below this order. That gain is 83.6% of the cooled state's energy. In that state the Ce–Ce pairs at 4.14 Å that are opposed in this order have a mean cosine of +1.00, and the Ce–Ce pairs at 7.17 Å that are opposed in this order have a mean cosine of +1.00. That is for the averaged couplings. With those that were calculated, a small turn lowers this order's energy markedly, so a canted state or another order may lie lower.", "In a classical Monte Carlo (UppASD) the cooled state orders at 0.96 K, against 1.5 K in mean field. That state isn't the collinear order that was calculated. Couplings from small turns may not hold so far from the calculated order, so they suggest only that turning some spins would lower it. In one direction its order has next to no stiffness, since its layers or chains are hardly coupled or since couplings cancel, and a lone layer or chain of such spins never quite orders. So the Monte Carlo's figure is only an estimate: the temperature at which the order spreads across the finite sample that was simulated, or across one of its layers. Whether and where the real crystal orders would depend on its anisotropy and on quantum fluctuations, which are left out. The Curie–Weiss temperature is +1.5 K for these classical spins.", "In our tests this response put near neighbours' couplings up to about 4 meV too far in favour of the order that it started from. With couplings as weak as these, that can decide whether the order is stable, and raise its temperature and its magnons' energies and speeds.", "The remaining notes are on the crystal's structure and ground state.", "The magnetic order is undecided, since the states that were compared may fill their orbitals differently."]}, "run_times": {"this_property": ["r²SCAN single point (32 atoms, 18 k-points, spin-polarised, light settings): 65 s on 16 vCPUs (Intel Xeon).", "r²SCAN single point with exchange couplings (32 atoms, 32 k-points, spin-polarised): 29 min on 32 vCPUs (Intel Xeon).", "UppASD, classical Heisenberg Monte Carlo temperature scan with the model's ground state (6 spins and 198 couplings per cell, supercells of some thousands of spins): 36 s on 16 vCPUs (Intel Xeon).", "Together these used 16 vCPU-hours."]}}